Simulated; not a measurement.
{"formula": "CuNO3", "space_group": "R-3c", "property": "lattice thermal conductivity", "of": {"temperature_K": 300}, "method": {"name": "the phonons' Boltzmann equation with three-phonon, four-phonon and isotope scattering, and wave-like tunnelling between branches, on forces from r²SCAN", "program": "The DFT code, phono3py 4.13 and FourPhonon 1.3, with our own scripts for the force constants", "known_error": "In our tests near 300 K, some in PBEsol, crystals that were too anharmonic for this method or had imaginary modes came out at 0.3 to 4 times the measured value."}, "notes": ["The crystal is taken as perfectly ordered, and any mixing of its elements on one kind of site, as in a solid solution, would usually lower the conductivity, and greatly if their masses differ widely.", "Wavevectors q are in the reciprocal axes of the conventional cell.", "The remaining notes are on the crystal's structure and ground state.", "r²SCAN binds monovalent Cu in oxides too weakly against divalent Cu and the metal, by about 0.1 eV for each Cu atom in our test against measurement. So it makes Cu₂O unstable against CuO and Cu, though the real one is stable.", "r²SCAN puts Cu's and Ag's filled d levels too high, so such a compound's gap is typically 0.8 to 1.5 eV too narrow, and can close."], "caution": "Some of these results are doubtful; see the notes after them.", "structure": {"cell": {"a": 4.684, "c": 15.66}, "sites": [["Cu", "6b", 0, 0, 0], ["N", "6a", 0, 0, 0.25], ["O", "18e", 0.2713, 0, 0.25]], "relaxed_in": "r²SCAN", "starting_structure": "a calculated one from the Open Quantum Materials Database"}, "values": {"conductivity_W_per_m_K": null}, "ground_state": {"method": "r²SCAN", "program": "dft", "energy_above_hull_meV_per_atom": 164, "magnetic_order": "none"}, "notes_on_the_results": {"notes": ["The conductivity isn't settled, since at 300 K the calculated widths of its phonons are on average 8.3% of their frequencies, and we trust this perturbation theory only up to 8%. The fitted force constants give no imaginary phonon.", "The solution itself came to 1.41 W/(m K), as a mean over directions. That and the figures below may be far off, and count as no values. In our tests, crystals that were too anharmonic mostly came out at 0.4 to 0.9 times their measured conductivities, but CuI at 4 times. The force constants were fitted to the forces in 96 randomly displaced supercells, with Born charges found by perturbation theory with r²SCAN.", "By direction, the solution came to 1.46 W/(m K) in the plane of a and b, and 1.31 along c.", "The heat capacity is 2.85 MJ/(m³ K). In displacements as large as classical thermal motion's, the cubic forces are 16% of the harmonic ones. The strongest bonds set that figure, which says little of a loosely held atom. Over all the modes, most of which carry little heat, the phonons' widths are on average 8.3% of their frequencies. Four-phonon collisions make 21% of the scattering of those that carry the heat.", "Half of the heat is carried by phonons below 68 cm⁻¹, and nine tenths below 194, in a spectrum that reaches 1345 and whose widest gap runs from 289 to 598. Half is carried by free paths of over 2.8 nm, in modes that hold 2.7% of the heat capacity. Half is carried by phonons that are faster than 2.2 km/s, and half by those that live longer than 1.3 ps. These medians follow whichever modes still carry the heat, so more scattering can raise them.", "By frequency, in steps of 25 cm⁻¹ from zero, the shares of the heat are 6, 30, 21, 14, 6, 4, 5, 5, 3 and 1%, with 4% above 250. By branch, counted from the lowest at each wavevector, the first 6 carry 22, 22, 23, 4, 4 and 1%, and the other 24 together 24%.", "These are the 8 modes with the largest shares of the heat on this mesh of 1,089 wavevectors, each with its number of equivalent wavevectors, its frequency, speed and lifetime, and their joint share: branch 3 at q = (1/11, 0, 0), ×6, 41 cm⁻¹, 5.2 km/s, 4.1 ps, 4.5%; branch 3 at q = (0, 0, 1/3), ×2, 33 cm⁻¹, 4.6 km/s, 14 ps, 4.2%; branch 3 at q = (0, 1/11, 1/3), ×6, 50 cm⁻¹, 4.6 km/s, 3.7 ps, 2.9%; branch 2 at q = (1/11, 0, 1/3), ×6, 26 cm⁻¹, 2.5 km/s, 11 ps, 2.4%; branch 1 at q = (1/11, 0, 1/3), ×6, 23 cm⁻¹, 2.3 km/s, 10.0 ps, 1.9%; branch 3 at q = (1/11, 0, 1/3), ×6, 50 cm⁻¹, 4.8 km/s, 2.0 ps, 1.6%; branch 2 at q = (1/11, 0, 0), ×6, 18 cm⁻¹, 2.5 km/s, 6.1 ps, 1.5%; branch 2 at q = (0, 1/11, 1/3), ×6, 26 cm⁻¹, 2.5 km/s, 6.5 ps, 1.4%. The modes nearest Γ also stand for the longer waves that the mesh misses, so their shares, and those of the lowest frequencies, depend on the mesh. The four-phonon rates are sampled at random, so the lifetime and share of a mode that is scattered mostly that way can be far off.", "It would be 24% higher without four-phonon scattering, the same with one isotope of each element, and 1% higher by relaxation times. Tunnelling between modes gives 29% of it, or 0.41 W/(m K), which is left out of the shares of the heat above. Our own correction for the longest sound waves, which phono3py's mesh samples poorly, gives 7% of the conductivity. In grains of 100 nm, whose walls scatter every phonon, it is 1.34 W/(m K), or 95% as much. That includes 0.42 W/(m K) of tunnelling, which was calculated again with the walls' scattering added to the modes' widths. Of the heat in those grains, tunnelling aside, half is carried below 72 cm⁻¹ and nine tenths below 197, and the lowest three branches carry 65%. With tunnelling, the conductivity within such a grain is 1.40 W/(m K) along a, 1.40 along b and 1.20 along c. Tunnelling isn't calculated again for the mean values without four-phonon scattering and with one isotope of each element, but is held at 0.41 W/(m K).", "By the fitted force constants, the lowest optical mode at Γ is 110 cm⁻¹, moving the atoms mostly perpendicular to c, with 87% of its kinetic energy on Cu and 11% on O; and the lowest mode of the waves that double the cell, at q = (0, 0, 3/2), is 61 cm⁻¹, moving the atoms mostly perpendicular to c, with 51% of its kinetic energy on Cu, 39% on O and 11% on N. A mode can be low because its atoms are heavy, so these shares needn't show which atom is held most loosely.", "At 300 K its phonons are strongly damped. Heat then also shifts their frequencies, which is left out, and can change the value by a third or more.", "A separate calculation of its harmonic spectrum, by frozen waves, found no imaginary mode at its own wavevectors."]}, "run_times": {"this_property": ["Drawing of randomly displaced supercells: 2 s on 4 vCPUs (AMD EPYC).", "r²SCAN single point, 54 runs: from 6 s (50 atoms, 12 k-points) to 20 s (50 atoms, 40 k-points) on 16 vCPUs (AMD EPYC), summing to 8.6 min.", "r²SCAN single point, 46 runs: from 13 s (30 atoms, 18 k-points) to 27 s (40 atoms, 18 k-points) on 4 vCPUs (AMD EPYC), summing to 15 min.", "r²SCAN DFPT permittivity and Born charges with their ground state (10 atoms, 432 k-points, further k-points of its own for the field's response): 17 s on 16 vCPUs (AMD EPYC).", "phono3py and FourPhonon, phonon Boltzmann transport with three-phonon scattering and randomly sampled four-phonon processes, after a fit of force constants to given forces (10 atoms, 1,089 three-phonon q-points): 4.0 min on 16 vCPUs (AMD EPYC).", "Together these used 4.4 vCPU-hours."]}}